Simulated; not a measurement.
{"formula": "Cu2FeO2(BO3)", "space_group": "P2_1/c", "property": "magnetic ground state among collinear orders", "method": {"name": "r²SCAN+U (U = 3 eV on Cu and 2.5 eV on Fe)", "program": "dft", "known_error": "On oxides and halides with a U in our tests, it told rightly whether a magnet has a net moment or is an antiferromagnet in 158 of 184, missed measured ordered moments by 0.3 μB on average, and gave an order to 10 of 11 that really have none. Its competing phases and elements may have used any of our builds. Put on one zero, their energies agreed within 0.13 meV per atom in nine of ten, but about one magnetic run in fifty ended in another state."}, "notes": ["The moments are spins alone, and a site's is that within a sphere whose radius is about 0.4 of its atom's shortest bond.", "A label such as Cu1 counts that element's sites, in the structure's order.", "In our tests on ten oxides and oxychlorides of divalent Cu, the gap in r²SCAN with a U missed measured ones by 0.4 eV on average, and was from 1.0 too narrow to 0.4 too wide.", "Where Cu is beyond divalent, the gap and the moments can be false: r²SCAN with a U gave both to LaCuO₃, whose films are paramagnetic metals (Wang et al., arXiv:2504.07369, 2025)."], "caution": "Some of these results are doubtful; see the notes after them.", "structure": {"cell": {"a": 3.084, "b": 12.074, "c": 9.545, "beta": 96.68}, "sites": [["Cu", "2a", 0, 0, 0], ["Cu", "2d", 0.5, 0, 0.5], ["Cu", "4e", 0.0622, 0.2211, 0.4879], ["Fe", "4e", 0.43, 0.6193, 0.2681], ["B", "4e", 0.4527, 0.6326, 0.7365], ["O", "4e", 0.0201, 0.1458, 0.097], ["O", "4e", 0.1077, 0.0882, 0.3691], ["O", "4e", 0.3671, 0.7325, 0.6712], ["O", "4e", 0.4599, 0.5377, 0.6572], ["O", "4e", 0.4629, 0.1304, 0.6194]], "relaxed_in": "r²SCAN+U (U = 3 eV on Cu and 2.5 eV on Fe)", "starting_structure": "a calculated one from the Materials Project"}, "values": {"magnetic_order": "antiferromagnetic", "kind_of_order_is_decided_in_this_method": true, "net_moment_μB_per_formula_unit": 0.0, "site_moments_μB": {"Cu1": [0.71, -0.71], "Cu2": [0.67, -0.67], "Cu3": [0.7, -0.7], "Fe": [4.0, -4.0], "O1": [0.13, -0.13, 0.0], "O3": [0.1, -0.1], "O4": [0.09, -0.09, 0.0]}, "list_of_orders": [{"order": "the ground state's order (spins opposed in none of the Cu2–Fe pairs at 2.96 Å, all of the Cu2–Cu3 pairs at 2.98 Å, half of the Cu1–Fe pairs at 3.01 Å, all of the Cu2–Fe pairs at 3.93 Å and all at 4.59 Å)", "energy_meV_per_magnetic_atom": -37}, {"order": "spins opposed in all of the Cu2–Fe pairs at 2.96 Å, half of the Cu2–Cu3 pairs at 2.98 Å, half of the Cu1–Fe pairs at 3.01 Å, all of the Cu2–Fe pairs at 3.93 Å and all at 4.59 Å", "energy_meV_per_magnetic_atom": -36}, {"order": "spins opposed in none of the Cu2–Fe pairs at 2.96 Å, 3/4 of the Cu2–Cu3 pairs at 2.98 Å, none of the Cu1–Fe pairs at 3.01 Å, all of the Cu2–Fe pairs at 3.93 Å and all at 4.59 Å", "energy_meV_per_magnetic_atom": -34}, {"order": "Cu opposed to Fe (spins opposed in all of the Cu2–Fe pairs at 2.96 Å, none of the Cu2–Cu3 pairs at 2.98 Å, all of the Cu1–Fe pairs at 3.01 Å, all of the Cu2–Fe pairs at 3.93 Å and all at 4.59 Å)", "energy_meV_per_magnetic_atom": -29}, {"order": "parallel spins", "energy_meV_per_magnetic_atom": 0}]}, "ground_state": {"method": "r²SCAN+U", "program": "dft", "energy_above_hull_meV_per_atom": 19}, "notes_on_the_results": {"notes": ["By their coarse meshes of k-points, the list's energies can be several meV off.", "Spins are parallel out to 2.97 Å, and opposed in all of the Cu2–Cu3 pairs at 2.99 Å and in half of the Cu1–Fe pairs at 3.03 Å. The pairs that O bridges at over 140° are Cu–O–Fe at 3.89 Å (156°), all opposed.", "This is the lowest state found from 30 collinear starts. The list's distances and energies, per Cu or Fe atom, are from rougher runs with fewer k-points, on the structure relaxed from parallel spins. With the two compared states relaxed and with the full k-points, this state lies 40 meV per Cu or Fe atom below parallel spins. The list leaves out further states, from −33 up.", "By our own fit to the orders' energies, the couplings compete. So a non-collinear order, which this search leaves out, may be lower.", "In its magnetic order, a distortion shifts atoms by up to 0.02 Å, which is averaged out in the structure that is given.", "The electrons with a U may settle in several states, and this is the lowest that a search found in this cell."]}}